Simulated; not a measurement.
{"formula": "Y4Ge2C", "space_group": "Cmce", "property": "electric field gradients and quadrupole couplings", "method": {"name": "r²SCAN", "program": "dft", "known_error": "In our tests on 74 crystals, 83 quadrupole couplings of various elements lay typically 10% from the measured ones, and within 25% four times in five, though small ones can be far off."}, "notes": ["The gradients are for atoms at rest. Vzz is the tensor's principal value of largest size. A coupling is the size of eQVzz/h, for the isotope's tabulated quadrupole moment Q (Stone, IAEA, INDC(NDS)-0833, 2021). A site's number counts its element's sites in the structure's order."], "caution": "Some of these results are doubtful; see the notes after them.", "structure": {"cell": {"a": 6.584, "b": 14.948, "c": 6.798}, "sites": [["Y", "8e", 0.25, 0.0128, 0.25], ["Y", "8f", 0, 0.1691, 0.9512], ["Ge", "8f", 0, 0.1366, 0.5198], ["C", "4a", 0, 0, 0]], "relaxed_in": "r²SCAN", "starting_structure": "a calculated one from the Alexandria database"}, "values": {"sites": {"Y1": {"Vzz_1e21_V_per_m2": -23.9, "asymmetry": 0.04}, "Y2": {"Vzz_1e21_V_per_m2": -12.4, "asymmetry": 0.0}, "Ge": {"Vzz_1e21_V_per_m2": -5.89, "asymmetry": 0.26, "Vzz_axis": "at 27° to its shortest bond (to Y)", "isotope": "73Ge", "quadrupole_coupling_size_MHz": 27.9, "highest_NQR_line_MHz": 4.63}, "C": {"Vzz_1e21_V_per_m2": 1.12, "asymmetry": 0.12}}}, "ground_state": {"method": "r²SCAN", "program": "dft", "energy_above_hull_meV_per_atom": 31, "magnetic_order": "none"}, "notes_on_the_results": {"notes": ["By Löwdin's projections, Ge's p orbital along the axis of Vzz holds 1.20 electrons, and the two across it 1.13 each on average. These counts move charge from anions to cations, so they compare only between sites with like neighbours, and to about 0.03 electron. In our tests an imbalance of under 0.2 electron followed the gradient poorly.", "At Y1, Y2 and C, a coarser mesh of k-points may change the gradient by up to a quarter, or by 0.04 × 10²¹ V/m² where it is small.", "The remaining notes are on the crystal's structure and ground state.", "The ground state's bands, in r²SCAN, touch or overlap only slightly, and that functional can close a real gap."]}, "run_times": {"this_property": ["r²SCAN single point with electric field gradients, 2 runs (14 atoms): 13 s (288 k-points) and 23 s (640 k-points) on 16 vCPUs (AMD EPYC).", "r²SCAN single point (14 atoms, 288 k-points): 15 s on 16 vCPUs (AMD EPYC).", "Together these used 14 vCPU-minutes."]}}